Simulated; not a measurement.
{"formula": "Ag2MnSe3", "space_group": "C2/c", "property": "Bader charges", "method": {"name": "r²SCAN, with Bader's analysis of the density", "program": "our DFT code", "known_error": "In our tests on over 100 crystals, our DFT code's and VASP's mean charges of an element differed by 0.01 e in the median, and by about 0.3 e at most, in perchlorates, where our DFT code's match a calculation with all the electrons."}, "notes": ["Sites are numbered by element in the order of the structure's list, and are given only where an element's atoms differ by 0.05 e or more.", "A Bader charge is not an oxidation state: in a salt it's usually smaller, and in an alloy it also counts how the atoms share the space.", "Our own script averages the atoms' charges, and gives any maximum of the density on a bond between two like atoms of a non-metal or metalloid to those atoms.", "Electrons between the atoms, as in an electride, count as an atom's unless the density has a maximum there.", "The remaining notes are on the crystal's structure and ground state.", "Without a U, r²SCAN can turn an insulating sulfide or selenide with moments into a metal, as r²SCAN did GaV₄S₈ in our tests, though most such metals had no gap in HSE06 either.", "r²SCAN can give a metal moments that are too large, or that the real one lacks, and can choose the wrong order."], "caution": "The crystal's structure or ground state is in some doubt; see the notes after the results.", "values": {"mean_charges_e": {"Ag": 0.38, "Mn": 1.14, "Se": -0.63}, "charges_of_unlike_sites_e": {"Se1": -0.55, "Se2": -0.68}, "mean_basin_volumes_Å3": {"Ag": 19.5, "Mn": 12.2, "Se": 26.8}}, "structure": {"cell": {"a": 11.545, "b": 6.772, "c": 7.007, "beta": 106.43}, "sites": [["Ag", "8f", 0.1631, 0.1303, 0.5579], ["Mn", "4e", 0, 0.5883, 0.25], ["Se", "4e", 0, 0.9615, 0.25], ["Se", "8f", 0.1516, 0.469, 0.0789]], "relaxed_in": "r²SCAN", "starting_structure": "a calculated one from the Alexandria database"}, "ground_state": {"method": "r²SCAN", "program": "our DFT code", "energy_above_hull_meV_per_atom": 70, "magnetic_order": "ferromagnetic"}, "notes_on_the_results": {"notes": ["The remaining notes are on the crystal's structure and ground state.", "The crystal's relaxation moved far from the starting structure."]}, "run_times": {"this_property": ["Our DFT code, r²SCAN single point with Bader charges (12 atoms, 384 k-points, spin-polarised): 2.6 min on 16 vCPUs (Intel Xeon)."]}}